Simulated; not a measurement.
{"material": "amorphous Ti₆₉Nb₁₉Hf₁₂ oxide", "nominal_atomic_percent": {"Hf": 3.88, "Nb": 6.14, "O": 67.69, "Ti": 22.29}, "how_its_cells_were_made": "The learned potential PET-MAD-S 1.6 cooled 6 melts of about 98 atoms (starting temperature 2900 to 3200 K) at 64 to 70 K/ps, with its pressure corrected to DFT's, to 45% of their starting temperature, and then to 300 K in a few ps. VASP, in r²SCAN+rVV10 without spin, then relaxed each glass's atoms and volume at 0 K. Springs kept the hot anions from pairing. So fast a quench leaves more disorder than a real glass has, and the composition may really crystallise or unmix.", "cells": 6, "density": {"method": "The volume that VASP's r²SCAN+rVV10 gave after the learned potential's quench.", "known_error": "It was 4% from the measured density (root mean square) in 45 oxide glasses and dense films.", "g_per_cm3": 4.79}, "thermal_conductivity": {"method": "Calculated by the harmonic theory of Allen and Feldman, in r²SCAN+rVV10 without spin, by our plane-wave PAW DFT code. That relaxed each cell's atoms again at its volume, to 0.003 eV/Å, and found its force constants by perturbation theory, at 500 eV and Γ. They were interpolated to 4×4×4 wavevectors, with the long-ranged forces of the Born charges. A mode's diffusivity sums its couplings to the others by the heat flux, and we gave that sum's delta function a Gaussian's standard deviation of 1.2 meV, which is four spacings of the lower half of the modes. The modes have Bose–Einstein statistics, and the structure is frozen at every temperature. Anharmonicity, the long free paths of sound waves, any electrons' heat and a film's interfaces are left out.", "known_error": "It usually reads low, and it failed its check on films. For about 55 bulk oxide glasses at room temperature, it gave a median 0.8 of the measured value, and 0.65 to 1.1 for eight in ten. About a quarter of those were measured as diffusivities, which we multiplied by our own heat capacities. For 19 oxide and nitride films the median was 0.8 too, but that range was 0.5 to 1.6, and it predicted the changes between one laboratory's films no better than assuming none. In–Zn and In–Ga–Zn oxides read 0.45 to 0.75, and no oxide of Hf or Zr could be checked. Other temperatures are nearly unchecked, and the cold values can be much lower still, as Si₃N₄'s was at 100 K.", "numerical_tests": "In tests on three to fourteen oxide cells each, other k-points, a higher cutoff or HSE06 moved the value at 300 K by under 2%. Twice the atoms moved Al₂O₃'s by 2%, and SiO₂'s by −1 ± 8%. VASP's force constants, with our own sum, agreed within 3% in two cells.", "at_300_k_w_per_m_k": 1.03, "its_standard_error_over_the_cells": 0.03, "by_cell_at_300_k_w_per_m_k": {"1": 1.06, "2": 0.961, "3": 1.03, "4": 0.962, "5": 1.09, "6": 1.1}, "thermal_diffusivity_at_300_k_mm2_per_s": 0.403, "by_temperature_w_per_m_k": {"100 K": 0.464, "150 K": 0.678, "200 K": 0.836, "250 K": 0.951, "300 K": 1.03, "400 K": 1.14, "500 K": 1.2, "600 K": 1.24}}, "minimum_thermal_conductivity": {"method": "Cahill and Pohl's formula, for comparison, with the speeds of sound from Voigt's averages of VASP's r²SCAN+rVV10 elastic constants. For those a learned potential proposed how the ions follow a strain.", "known_error": "For about 75 oxides and nitrides, the value at 300 K was a median 1.0 times the measured one, and 0.7 to 1.6 for eight in ten. Such cells' Young's moduli average about a fifth under the measured ones, so the speeds are probably a tenth low.", "longitudinal_and_transverse_speeds_km_per_s": [5.82, 3.03], "at_300_k_w_per_m_k": 1.1, "at_high_temperature_w_per_m_k": 1.3}, "thermodynamics": {"method": "Our harmonic sums over the same r²SCAN+rVV10 modes of our DFT code, at constant volume.", "known_error": "They weren't checked against measurements. They leave out anharmonicity, expansion, the glass transition and the configurational entropy.", "heat_capacity_j_per_g_k": {"100 K": 0.199, "150 K": 0.318, "200 K": 0.411, "250 K": 0.482, "300 K": 0.535, "400 K": 0.603, "500 K": 0.642, "600 K": 0.667}, "vibrational_entropy_at_300_k_j_per_k_and_mole_of_atoms": 17.8, "zero_point_energy_mev_per_atom": 73.6}, "vibrations": {"method": "Our sums over the same harmonic r²SCAN+rVV10 modes and Allen–Feldman diffusivities of our DFT code, with the cells pooled. A participation ratio is 1 where all atoms share a mode's energy equally.", "known_error": "They weren't checked against measurements. In four cells of various glasses, VASP's wavenumbers agreed within about 5 cm⁻¹ (root mean square). So small a cell describes the lowest band poorly, and overstates a localised mode's participation ratio.", "columns": ["per cent of the modes", "their mean diffusivity in mm²/s", "per cent of the conductivity at 300 K", "their mean participation ratio at Γ", "per cent of the infrared intensity at Γ, by the Born charges of every cell"], "by_wavenumber_per_cm": {"0 to 50": [1.0, 1.198, 4.2, 0.13, 0.1], "50 to 100": [5.2, 0.578, 10.0, 0.24, 0.8], "100 to 150": [7.5, 0.493, 12.2, 0.36, 1.7], "150 to 200": [8.5, 0.452, 12.2, 0.44, 3.7], "200 to 250": [8.8, 0.419, 11.3, 0.46, 5.5], "250 to 300": [8.8, 0.403, 10.5, 0.48, 7.7], "300 to 350": [8.3, 0.376, 8.6, 0.46, 9.5], "350 to 400": [7.6, 0.349, 6.9, 0.44, 8.3], "400 to 450": [7.0, 0.317, 5.4, 0.42, 10.1], "450 to 500": [7.0, 0.313, 4.9, 0.4, 11.2], "500 to 550": [6.1, 0.29, 3.7, 0.35, 8.5], "550 to 600": [5.0, 0.29, 2.7, 0.33, 9.4], "600 to 650": [4.8, 0.273, 2.2, 0.3, 8.7], "650 to 700": [3.4, 0.254, 1.3, 0.29, 5.2], "700 to 750": [2.1, 0.313, 0.9, 0.29, 2.4], "750 to 800": [2.5, 0.367, 1.1, 0.28, 2.0], "800 to 850": [2.6, 0.351, 1.0, 0.26, 2.2], "850 to 900": [2.0, 0.323, 0.6, 0.17, 1.6], "900 to 950": [1.6, 0.261, 0.3, 0.11, 1.3], "950 to 1000": [0.3, 0.132, 0.0, 0.06, 0.1]}}, "dielectric_response": {"method": "Perturbation theory in r²SCAN+rVV10 by our DFT code, on a shifted 2×2×2 mesh, with the ions' part from the harmonic modes at Γ. One soft mode can dominate that part in a cell, so these are medians over every cell.", "known_error": "These weren't themselves checked against measurements. In 356 oxide cells both constants were a median 2% above those of a method in VASP, whose static constant erred by about 25% against measured oxides. That one was 1.6 to 1.8 times too high for five of nine films with much La or Zr, and only 0.4 to 0.6 of the four highest measured constants, those of Nb₂O₅, SrTa₂O₆, LaLuO₃ and a bismuth borate.", "electronic_dielectric_constant": 5.36, "static_dielectric_constant": 29.0, "mean_born_charges_e": {"Hf": 5.63, "Nb": 6.37, "O": -2.63, "Ti": 5.22}}, "run_times": ["r²SCAN+rVV10 relaxation, perturbation theory with a field and Allen–Feldman sums in our DFT code, 6 runs (96 to 99 atoms): 422 to 608 s each on 16 vCPUs (AMD EPYC)."]}